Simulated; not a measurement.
{"formula": "BaGdFe2O5", "space_group": "Pmma", "property": "phonon spectrum", "method": {"name": "harmonic phonons by finite displacements in r²SCAN+U", "program": "The DFT code for the forces and phonopy 4.13 for the interpolation, with our own scripts for the force constants and sums", "known_error": "In our tests of r²SCAN on magnetic insulators, mostly with a U, the highest optical frequency at Γ, without any longitudinal shift, was typically 1% from the measured one and at worst 35% (17 crystals), and the entropy, which lacks the spins' part, up to 22% too low (4)."}, "notes": ["The force constants are from frozen waves at 8 distinct wavevectors, on a superlattice that is at least 7 Å across.", "Its magnetic state has less symmetry than its space group, as has any distortion that comes with it, which can split modes, and where it makes two kinds of one named point, the softer is listed.", "The LO–TO splitting is from Born charges and ε∞ found by perturbation theory with PBEsol+U, on the crystal as relaxed in PBEsol+U, with a U of 3.5 eV on Fe, so the longitudinal modes and the highest frequency are less sure than the rest.", "The optical frequencies at Γ are without the shift of the longitudinal modes.", "On a superlattice under 10 Å across the displacements may be off by 5% or more, since it has few of the long waves on which they rest.", "The sums over the modes are given whether or not the crystal survives to each temperature, and leave out anharmonicity, thermal expansion and the spins' part.", "An instability between the calculated wavevectors could be missed, as could a weak one to a uniform strain.", "The Debye temperature is that of a Debye spectrum with the same mean frequency, and can lie far from the usual one, which rests on the sound waves.", "The dispersion's lines are in the reciprocal axes of the conventional cell, and run from Γ up to the wave that doubles the primitive cell. A point with * is interpolated, which is least sure for the lowest branches, and can make a real mode imaginary. At ζ = 0 the longitudinal modes have their shift for that direction. On a superlattice under 10 Å across, a low mode with * can be off by half or more, as one was in our test of HfVGe.", "Wavevectors q are in the reciprocal axes of the conventional cell.", "The remaining notes are on the crystal's structure and ground state.", "In our tests on oxides, the gap in r²SCAN with a U missed measured ones by 0.5 eV on average, and was about as often too wide as too narrow.", "r²SCAN+U can choose the wrong magnetic order, or give one to a crystal that really has none."], "caution": "The crystal's structure or ground state is in some doubt; see the notes after the results.", "structure": {"cell": {"a": 8.117, "b": 3.861, "c": 7.597}, "sites": [["Ba", "2a", 0, 0, 0], ["Gd", "2c", 0, 0, 0.5], ["Fe", "2f", 0.25, 0.5, 0.2529], ["Fe", "2f", 0.25, 0.5, 0.7326], ["O", "2e", 0.25, 0, 0.3114], ["O", "2e", 0.25, 0, 0.6811], ["O", "2f", 0.25, 0.5, 0.0046], ["O", "4j", 0.0131, 0.5, 0.3087]], "relaxed_in": "r²SCAN+U (U = 2.5 eV on Fe)", "starting_structure": "a measured one from the Crystallography Open Database"}, "values": {"has_imaginary_modes": false, "highest_frequency_cm-1": 679, "optical_frequencies_at_gamma_cm-1": [54, 67, 77, 79, 93, 95, 99, 104, 132, 140, 141, 148, 151, 153, 154, 172, 175, 176, 192, 205, 216, 238, 242, 243, 256, 266, 276, 281, 288, 292, 307, 318, 323, 324, 327, 364, 366, 368, 396, 440, 456, 508, 522, 523, 538, 548, 560, 563, 567, 642, 643], "highest_longitudinal_frequency_at_gamma_cm-1": 672, "frequencies_at_zone_boundary_cm-1": {"q = (0, 0, 1/2)": [44, 52, 55, 55, 71, 77, 83, 99, 101, 110, 118, 120, 136, 142, 156, 156, 163, 165, 166, 173, 182, 183, 191, 204, 213, 246, 248, 252, 275, 288, 294, 305, 309, 318, 319, 322, 325, 351, 352, 361, 411, 438, 440, 446, 508, 520, 522, 539, 548, 554, 564, 566, 651, 679], "q = (1/2, 0, 0)": [48, 48, 66, 66, 86, 86, 86, 86, 94, 94, 108, 108, 141, 141, 156, 156, 167, 167, 173, 173, 196, 196, 210, 210, 239, 239, 260, 260, 262, 262, 285, 285, 300, 300, 337, 337, 349, 349, 350, 350, 421, 421, 445, 445, 516, 516, 545, 545, 564, 564, 586, 586, 644, 644], "q = (0, 1/2, 0)": [58, 63, 74, 83, 94, 97, 97, 98, 111, 114, 117, 124, 151, 159, 180, 182, 184, 187, 199, 199, 207, 211, 222, 236, 243, 245, 247, 275, 292, 295, 296, 303, 303, 322, 323, 325, 326, 341, 355, 374, 379, 380, 402, 426, 482, 485, 490, 513, 544, 576, 618, 647, 661, 666], "q = (1/2, 1/2, 0)": [63, 63, 93, 93, 102, 102, 111, 111, 114, 114, 119, 119, 163, 163, 187, 187, 203, 203, 208, 208, 214, 214, 220, 220, 240, 240, 252, 252, 259, 259, 298, 298, 309, 309, 332, 332, 335, 335, 379, 379, 398, 398, 406, 406, 439, 439, 502, 502, 569, 569, 647, 647, 661, 661], "q = (1/2, 0, 1/2)": [65, 65, 67, 67, 74, 74, 86, 86, 104, 104, 118, 118, 148, 148, 163, 163, 172, 172, 173, 173, 184, 184, 189, 189, 224, 224, 261, 261, 271, 271, 298, 298, 303, 303, 332, 332, 346, 346, 364, 364, 417, 417, 440, 440, 512, 512, 546, 546, 557, 557, 563, 563, 664, 664], "q = (1/2, 1/2, 1/2)": [70, 70, 77, 77, 101, 101, 108, 108, 108, 108, 114, 114, 152, 152, 176, 176, 187, 187, 191, 191, 211, 211, 237, 237, 239, 239, 267, 267, 297, 297, 299, 299, 307, 307, 322, 322, 339, 339, 362, 362, 398, 398, 421, 421, 439, 439, 494, 494, 574, 574, 631, 631, 672, 672], "q = (0, 1/2, 1/2)": [72, 73, 75, 78, 81, 88, 96, 97, 105, 107, 116, 123, 131, 152, 153, 166, 177, 184, 184, 187, 196, 213, 234, 255, 255, 270, 277, 292, 296, 297, 299, 301, 303, 314, 316, 322, 325, 339, 356, 368, 378, 381, 414, 435, 470, 486, 489, 507, 552, 580, 596, 643, 665, 676]}, "dispersion_cm-1": {"(ζ, 0, 0)": {"ζ = 0": [0, 0, 0, 58, 68, 77, 79, 95, 95, 99, 104, 132, 140, 141, 147, 153, 154, 172, 172, 176, 185, 192, 216, 224, 238, 242, 243, 257, 266, 276, 281, 292, 307, 318, 323, 324, 327, 356, 364, 368, 396, 412, 440, 456, 522, 523, 538, 548, 560, 563, 567, 580, 642, 643], "ζ = 1/4*": [26, 39, 58, 61, 72, 75, 80, 93, 94, 95, 101, 134, 139, 146, 149, 153, 155, 170, 173, 180, 186, 192, 214, 217, 238, 242, 248, 256, 268, 272, 283, 293, 294, 310, 326, 336, 336, 354, 355, 360, 408, 419, 439, 454, 516, 520, 540, 548, 563, 566, 574, 584, 643, 643], "ζ = 1/2": [48, 48, 66, 66, 86, 86, 86, 86, 94, 94, 108, 108, 141, 141, 156, 156, 167, 167, 173, 173, 196, 196, 210, 210, 239, 239, 260, 260, 262, 262, 285, 285, 300, 300, 337, 337, 349, 349, 350, 350, 421, 421, 445, 445, 516, 516, 545, 545, 564, 564, 586, 586, 644, 644]}, "(0, ζ, 0)": {"ζ = 0": [0, 0, 0, 54, 67, 77, 80, 93, 95, 99, 104, 132, 140, 141, 147, 151, 154, 167, 172, 175, 184, 192, 205, 216, 238, 243, 243, 256, 266, 276, 281, 288, 307, 318, 323, 324, 327, 364, 366, 368, 396, 421, 440, 456, 508, 522, 523, 539, 548, 560, 563, 642, 642, 643], "ζ = 1/4*": [50, 62, 72, 85, 87, 89, 96, 102, 106, 106, 112, 120, 153, 163, 163, 164, 175, 177, 206, 213, 214, 223, 227, 230, 232, 238, 241, 243, 268, 280, 280, 288, 294, 299, 308, 327, 334, 356, 357, 362, 411, 417, 443, 444, 453, 485, 500, 507, 550, 572, 632, 635, 651, 655], "ζ = 1/2": [58, 63, 74, 83, 94, 97, 97, 98, 111, 114, 117, 124, 151, 159, 180, 182, 184, 187, 199, 199, 207, 211, 222, 236, 243, 245, 247, 275, 292, 295, 296, 303, 303, 322, 323, 325, 326, 341, 355, 374, 379, 380, 402, 426, 482, 485, 490, 513, 544, 576, 618, 647, 661, 666]}, "(0, 0, ζ)": {"ζ = 0": [0, 0, 0, 54, 67, 77, 79, 93, 99, 101, 132, 134, 140, 141, 148, 151, 153, 156, 172, 175, 176, 200, 205, 216, 238, 242, 252, 256, 266, 276, 281, 288, 292, 318, 323, 324, 327, 359, 364, 366, 396, 417, 440, 456, 508, 522, 523, 538, 548, 563, 563, 567, 642, 672], "ζ = 1/4*": [27, 28, 57, 59, 69, 72, 77, 88, 99, 102, 129, 138, 139, 142, 152, 153, 155, 160, 167, 169, 181, 188, 197, 215, 227, 244, 249, 249, 276, 288, 290, 293, 295, 320, 321, 323, 326, 355, 359, 363, 404, 426, 441, 451, 508, 521, 522, 538, 548, 558, 563, 567, 647, 675], "ζ = 1/2": [44, 52, 55, 55, 71, 77, 83, 99, 101, 110, 118, 120, 136, 142, 156, 156, 163, 165, 166, 173, 182, 183, 191, 204, 213, 246, 248, 252, 275, 288, 294, 305, 309, 318, 319, 322, 325, 351, 352, 361, 411, 438, 440, 446, 508, 520, 522, 539, 548, 554, 564, 566, 651, 679]}}, "density_of_states": {"bin_width_cm-1": 40, "percent_of_modes": [0, 7, 14, 5, 12, 8, 8, 10, 7, 4, 5, 4, 4, 2, 3, 2, 4]}, "mean_frequency_cm-1": 286, "mean_frequency_by_element_cm-1": {"Ba": 96, "Gd": 120, "Fe": 248, "O": 372}, "debye_temperature_of_the_mean_frequency_K": 548, "widest_gap_cm-1": 0, "zero_point_energy_meV_per_atom": 53.1, "vibrational_free_energy_meV_per_atom": {"50 K": 53, "100 K": 51, "200 K": 38, "298 K": 17, "600 K": -85, "1000 K": -279}, "vibrational_entropy_J_per_K_mol_atoms": {"50 K": 2.0, "100 K": 6.9, "200 K": 16.5, "298 K": 24.2, "600 K": 40.0, "1000 K": 52.3}, "isochoric_heat_capacity_J_per_K_mol_atoms": {"50 K": 4.3, "100 K": 10.2, "200 K": 17.5, "298 K": 20.8, "600 K": 23.7, "1000 K": 24.5}, "isochoric_specific_heat_at_298_K_J_per_g_K": 0.384, "mean_on_site_force_constant_N_per_m": {"Ba": 91, "Gd": 167, "Fe": 243, "O": 153}, "rms_displacement_along_one_axis_at_298_K_Å": {"Ba": 0.091, "Gd": 0.073, "Fe": 0.068, "O": 0.09}, "rms_displacement_along_one_axis_at_0_K_Å": {"Ba": 0.038, "Gd": 0.033, "Fe": 0.039, "O": 0.06}, "rms_displacement_by_axis_at_298_K_Å": {"Ba": {"a": 0.085, "b": 0.084, "c": 0.102}, "Gd": {"a": 0.074, "b": 0.069, "c": 0.076}, "Fe": {"a": 0.071, "b": 0.065, "c": 0.068}, "O": {"a": 0.087, "b": 0.082, "c": 0.101}}}, "ground_state": {"method": "r²SCAN+U", "program": "dft", "energy_above_hull_meV_per_atom": 12, "magnetic_order": "antiferromagnetic"}, "notes_on_the_results": {"notes": ["The zone's boundary is listed only where a wave doubles the cell. The softest mode there has 64% of its kinetic energy on Gd, 21% on Fe and 15% on O, and moves the atoms mostly along a. Gd moves furthest.", "The spectrum has no gap wider than 6 cm⁻¹.", "The forces are those of its calculated antiferromagnetic order at 0 K.", "The remaining notes are on the crystal's structure and ground state.", "The lowest calculated mixture of competing phases rests on the fitted energy of Fe, with which that metal's compounds are usually off by 0.1 eV for each of its atoms, and seldom by over 0.3. Alloys and other metal-rich compounds of Fe are left out in r²SCAN+U, and one of them might lower the mixture."]}, "run_times": {"this_property": ["r²SCAN+U single point, 140 runs (spin-polarised): from 61 s (36 atoms, 48 k-points) to 4.5 min (72 atoms, 24 k-points) on 16 vCPUs (AMD EPYC), summing to 6.1 h.", "PBEsol+U single point, 2 runs (36 atoms, 3×3×3 k-mesh, spin-polarised): 58 to 67 s each on 4 vCPUs (AMD EPYC).", "PBEsol+U search for the lowest filling of the orbitals (36 atoms, 8 k-points, spin-polarised, light settings): 66 s on 16 vCPUs (AMD EPYC).", "PBEsol+U relaxation, 2 runs (36 atoms, spin-polarised): 77 s (3×3×3 k-mesh, 13 steps) and 77 s (96 k-points, 2 steps) on 16 vCPUs (AMD EPYC).", "PBEsol+U single point with band energies, 3 runs (36 atoms, 96 k-points, spin-polarised): from 51 s (bands at 11 k-points) to 84 s (bands at 53 k-points) on 16 vCPUs (AMD EPYC), summing to 3.3 min.", "PBEsol+U DFPT permittivity and Born charges with their ground state (36 atoms, 54 k-points, further k-points of its own for the field's response, spin-polarised): 2.6 min on 16 vCPUs (AMD EPYC).", "phonopy, phonon spectrum and thermal properties from given force constants (18 atoms): 3 s on 4 vCPUs (AMD EPYC).", "phonopy, phonon density of states from given force constants (18 atoms): 2 s on 4 vCPUs (AMD EPYC).", "phonopy, phonon dispersion from given force constants (18 atoms): 2 s on 4 vCPUs (AMD EPYC).", "Together these used 100 vCPU-hours."]}}